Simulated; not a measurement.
{"formula": "CaSe", "space_group": "Fm-3m", "property": "the gap in a hybrid whose share of exact exchange follows the crystal's screening", "method": {"name": "a dielectric-dependent hybrid, starting from the crystal as relaxed in r²SCAN+rVV10", "program": "dft", "run_in": "DD-r²SCANH with spin–orbit coupling", "in_general": "DD-r²SCANH is r²SCAN with a share 1/ε∞ of exact exchange at every range. Elements beyond Ni bring spin–orbit coupling, except beside some lanthanides. Zero-point motion, narrowing wide gaps by up to 1 eV, is omitted. Allowing for both, over 39 solids (Riemelmoser et al., 2026, Nat. Commun. 17, 8323) its mean error was 0.1 eV for gaps under 4.5 eV and 0.4 above. HSE06 rivals it only below 2 eV. The DFT code gives the permittivity and the levels, and our own scripts find the band edges among them.", "caveats": ["This hybrid has no fitted number, but its authors chose r²SCAN as its base by agreement with measured band gaps, and this crystal may have been among those compared."]}, "notes": ["That share is the inverse of the electronic permittivity, which by perturbation theory in r²SCAN is 5.11."], "values": {"band_gap_by_DD-r²SCANH_in_eV": 3.48, "excess_of_the_least_direct_gap_over_the_band_gap_by_DD-r²SCANH_in_eV": 1.07, "electronic_permittivity_by_r²SCAN": 5.11}, "structure": {"cell": {"a": 5.909}, "sites": [["Ca", "4a", 0, 0, 0], ["Se", "4b", 0.5, 0.5, 0.5]], "relaxed_in": "r²SCAN+rVV10", "starting_structure": "a measured one from the Crystallography Open Database"}, "notes_on_the_results": {"notes": ["The DFT code calculated the crystal as relaxed in r²SCAN+rVV10, with no atom moved, in the dielectric-dependent hybrid DD-r²SCANH, which here is r²SCAN with 19.6% exact exchange at every range.", "Band gap in DD-r²SCANH, with spin–orbit coupling: 3.48 eV, indirect, from Γ to X. The least direct gap is 4.55 eV, at X. Without the coupling the band gap is 3.62 eV."]}, "run_times": {"this_calculation": ["r²SCAN DFPT permittivity and Born charges with their ground state (2 atoms, 6×6×6 k-mesh, 6×6×6 k-mesh for the field's response in a reduced basis): 18 s on 4 vCPUs (Intel Xeon 6975P-C).", "r²SCAN-based global hybrid single point (2 atoms, 6×6×6 k-mesh): 4 s on 16 vCPUs (Intel Xeon).", "r²SCAN+SOC single point with band energies (2 atoms, 5×5×5 k-mesh, with a search for the band edges over many further k-points): 7 s on 4 vCPUs (Intel Xeon).", "r²SCAN-based global hybrid+SOC single point (2 atoms, 6×6×6 k-mesh): 19 s on 16 vCPUs (Intel Xeon).", "Together these used 7.8 vCPU-minutes."]}}